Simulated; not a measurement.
{"material": "amorphous SiO₂/largely crystalline HfO₂ with an oxide layer of 75% Ca and 25% Na", "family": "dipole layers between amorphous silica and largely crystalline hafnia", "design": {"dopant": "Ca", "codopant": "Na", "share": 25}, "added_cations_1e14_per_cm2": {"Ca": 5.44, "Na": 1.81}, "method": "Learned potentials made this structure. NEP89 quenched the two films, and PET-MAD relaxed them, and then, with every mass set to 25 u, melted the middle of the stack at 5000 K, held it at 3200 K for 4.5 ps, cooled it to 1400 K in 9 ps and then to 100 K, and relaxed it. r²SCAN at 500 eV (PAW, Γ point, dipole correction) then relaxed it for up to 12 steps, towards 0.12 eV/Å. Atoms tagged 0 stayed where the potentials put them, and those tagged 2 moved as one body. The undoped stacks' and crystalline oxides' values were calculated beforehand in the DFT code, with the same PAW files. A threshold shift is the vacuum step of a blank, which is the same stack with a layer of HfO₂, less this stack's.", "check_against_measurements": "This method missed its check: for six elements, differences between mean shifts were 0.32 V off, where 0.25 was allowed and predicting no change gives 0.44. That supports a large change's direction, and not its size. The other quantities are unchecked. No measured shift was compared for Ca. No measured shift was compared for Na.", "limits": "There is no silicon channel, gate metal or fixed charge, and the layer was put at the interface by hand. The potentials have no explicit long-range electrostatics. PET-MAD's energies favour large dipoles more than r²SCAN's do, so it probably exaggerates differences between layers. The slab's free faces can set its gap. The melt's height is fixed by an assumed volume for each oxide, which the added thickness mostly repeats.", "note": "This is one small glass. Its step scatters from glass to glass by 0.6 to 1.2 V, depending on the layer, so only the mean of many is a prediction. A state's shares are as the DFT code divides it among the atoms, and another division would give other shares.", "zero_of_the_shifts": "The blank only adds HfO₂ to HfO₂, which should shift nothing, yet its vacuum step lies 0.26 ± 0.05 V from that of the stack with no layer, for an unknown cause. So the zero of these shifts is unsure by about that much, and those from the blank were mostly more negative than the measured ones.", "threshold_shift_of_all_cells_V": {"mean": -1.138, "standard_error": 0.086, "cells": 128, "mean_from_the_stack_with_no_layer": -0.874}, "r2SCAN": {"vacuum_step_hafnia_less_silica_eV": 0.511, "slab_gap_eV": 3.574, "highest_filled_state_shares": {"O": 0.95, "Si": 0.0, "Hf": 0.04, "Ca": 0.0, "Na": 0.0}, "lowest_empty_state_shares": {"O": 0.67, "Si": 0.28, "Hf": 0.0, "Ca": 0.02, "Na": 0.02}, "threshold_shift_V": -2.341, "largest_force_left_eV_per_angstrom": 0.114, "dopants": {"Ca": {"effective_coordination_number": 4.77, "oxygen_bond_angstrom": 2.317, "share_of_its_oxygens_on_Si": 0.74, "share_of_its_oxygens_on_Hf": 0.48}, "Na": {"effective_coordination_number": 3.96, "oxygen_bond_angstrom": 2.292, "share_of_its_oxygens_on_Si": 0.38, "share_of_its_oxygens_on_Hf": 0.62}}, "Si_O_Si_bridges": 41, "oxygens_on_one_Si": 14, "O_O_bonds": 0}, "structure_from_the_learned_potentials": {"cell_angstrom": [10.5, 10.5, 28.0], "elements": "O O Si O O Si O O O O Si Si O Si O O Si Si Si O Si O O O Si Si O O O O Si Si O O O O Si O O O O O Si O Si Si O Si O O O O Si O O O O O O O O Si O Si Si Si O O Si O O O O O Hf O O O O O O Hf Hf Hf Hf O Hf Hf O O O O O O O Hf O Hf O O O O O O Hf O Hf Hf O O Hf O Hf O O O O O Hf Hf Hf O O Hf O O O Hf O O O Hf Hf O O Hf O O O O Hf Hf O O Ca Ca Ca O Na O Na O O Ca O O O Ca Ca", "tags": "100111001101111001110010100101000110100000010100001100010110011111110101211221212111122111112222212112211222112221221111111122221112212212112222111111111111111", "positions_angstrom": [[8.223, 4.316, 13.039], [4.109, 6.675, 7.204], [1.584, 4.051, 7.728], [9.433, 9.086, 12.134], [7.924, 5.119, 10.578], [1.297, 3.815, 10.726], [2.352, 7.379, 5.451], [8.678, 5.124, 7.345], [3.77, 2.042, 9.872], [9.039, 2.804, 9.298], [1.629, 8.667, 6.172], [9.008, 5.09, 11.876], [2.696, 10.412, 12.806], [1.093, 9.66, 8.826], [4.053, 8.262, 13.122], [1.655, 8.47, 7.798], [7.398, 9.168, 8.261], [8.62, 7.632, 15.435], [9.26, 9.537, 10.6], [9.648, 3.149, 15.383], [3.836, 0.393, 6.029], [2.869, 3.189, 7.26], [10.468, 4.448, 11.398], [0.127, 3.354, 7.563], [10.479, 1.894, 14.79], [7.943, 5.652, 5.981], [7.91, 9.407, 5.161], [0.199, 0.539, 8.424], [6.96, 10.434, 7.34], [2.34, 9.33, 15.06], [5.672, 6.67, 7.624], [6.789, 10.482, 5.72], [5.194, 10.15, 5.479], [2.388, 10.258, 9.566], [1.322, 8.126, 12.807], [5.534, 3.272, 6.386], [10.226, 7.894, 12.978], [0.074, 8.82, 5.684], [6.182, 8.06, 8.32], [6.534, 6.389, 6.293], [7.602, 4.289, 5.108], [2.514, 9.981, 5.777], [3.943, 3.288, 6.03], [4.918, 10.141, 10.009], [9.007, 8.393, 5.886], [2.634, 8.935, 13.529], [3.984, 0.674, 7.635], [2.973, 6.073, 6.198], [8.116, 2.613, 7.011], [3.692, 1.853, 5.276], [0.887, 2.228, 10.427], [1.626, 4.474, 9.29], [9.042, 3.619, 7.859], [3.614, 4.779, 5.376], [7.008, 1.477, 5.075], [5.766, 6.515, 11.191], [8.846, 6.849, 5.334], [9.525, 0.723, 14.187], [9.518, 6.579, 12.366], [8.65, 8.45, 7.485], [5.913, 5.393, 8.592], [3.848, 0.53, 9.256], [9.444, 0.669, 10.694], [10.145, 1.623, 9.55], [4.129, 2.996, 11.151], [6.269, 5.309, 10.287], [0.076, 8.918, 9.858], [5.48, 3.909, 10.756], [7.038, 2.917, 5.845], [7.888, 9.345, 9.794], [1.665, 5.462, 6.95], [4.62, 2.162, 12.419], [0.364, 6.001, 22.918], [1.34, 7.315, 17.097], [2.585, 4.153, 18.751], [8.004, 7.742, 20.91], [5.283, 0.746, 21.105], [0.777, 1.322, 16.146], [8.048, 2.49, 22.864], [1.549, 9.492, 18.566], [0.358, 2.501, 22.923], [4.893, 9.571, 17.319], [2.6, 7.641, 18.701], [0.046, 5.969, 17.738], [7.724, 4.252, 15.449], [0.356, 9.503, 22.925], [6.756, 4.241, 22.491], [7.538, 4.07, 18.812], [6.681, 9.462, 18.3], [5.746, 0.133, 15.863], [6.46, 4.083, 17.08], [8.513, 6.086, 15.103], [8.004, 4.239, 20.906], [8.048, 9.487, 22.87], [5.283, 4.246, 21.101], [1.506, 7.752, 22.496], [0.033, 0.749, 21.107], [2.544, 0.714, 18.865], [2.754, 7.758, 20.909], [3.559, 0.62, 17.144], [6.644, 2.268, 18.91], [8.004, 0.738, 20.912], [5.283, 7.75, 21.103], [9.138, 2.525, 19.224], [7.469, 0.448, 14.886], [0.031, 7.751, 21.109], [4.168, 2.497, 21.39], [6.754, 7.742, 22.494], [6.885, 0.35, 13.055], [1.396, 5.963, 19.204], [1.504, 0.751, 22.499], [8.053, 5.986, 22.864], [9.419, 2.496, 21.393], [3.774, 2.51, 19.308], [5.607, 2.495, 22.918], [2.799, 9.503, 22.869], [6.666, 6.199, 18.488], [1.284, 2.255, 18.713], [5.116, 5.719, 17.124], [7.928, 7.803, 18.826], [10.221, 2.63, 17.449], [8.698, 1.003, 17.014], [4.214, 7.688, 17.157], [7.854, 0.684, 18.774], [2.755, 4.249, 20.905], [2.804, 6.001, 22.86], [2.802, 2.504, 22.867], [9.421, 5.995, 21.392], [5.868, 5.654, 15.242], [9.191, 6.176, 19.276], [3.92, 5.941, 19.184], [9.417, 9.498, 21.396], [6.753, 0.741, 22.496], [4.02, 9.5, 19.236], [5.611, 5.995, 22.915], [4.171, 5.998, 21.387], [8.91, 4.373, 17.347], [0.033, 4.246, 21.107], [0.984, 4.269, 17.316], [9.057, 9.494, 19.309], [1.509, 4.249, 22.494], [4.167, 9.499, 21.394], [5.606, 9.494, 22.922], [2.754, 0.755, 20.912], [5.916, 7.077, 13.557], [6.862, 2.558, 12.55], [4.907, 10.39, 12.228], [9.067, 7.728, 17.032], [5.06, 2.386, 17.301], [7.432, 8.62, 15.008], [4.286, 7.949, 10.366], [2.734, 3.83, 11.483], [3.728, 4.32, 17.125], [0.58, 9.364, 16.502], [7.052, 2.465, 14.786], [9.958, 8.139, 14.568], [1.17, 2.193, 13.758], [0.688, 0.643, 12.334], [2.884, 1.124, 14.945]]}, "structure_after_r2SCAN": {"cell_angstrom": [10.5, 10.5, 28.0], "elements": "O O Si O O Si O O O O Si Si O Si O O Si Si Si O Si O O O Si Si O O O O Si Si O O O O Si O O O O O Si O Si Si O Si O O O O Si O O O O O O O O Si O Si Si Si O O Si O O O O O Hf O O O O O O Hf Hf Hf Hf O Hf Hf O O O O O O O Hf O Hf O O O O O O Hf O Hf Hf O O Hf O Hf O O O O O Hf Hf Hf O O Hf O O O Hf O O O Hf Hf O O Hf O O O O Hf Hf O O Ca Ca Ca O Na O Na O O Ca O O O Ca Ca", "tags": "100111001101111001110010100101000110100000010100001100010110011111110101211221212111122111112222212112211222112221221111111122221112212212112222111111111111111", "positions_angstrom": [[8.231, 4.351, 12.884], [4.109, 6.675, 7.204], [1.584, 4.051, 7.728], [9.463, 9.042, 12.057], [8.005, 5.093, 10.433], [1.371, 3.747, 10.703], [2.352, 7.379, 5.451], [8.678, 5.124, 7.345], [3.854, 2.015, 9.843], [9.046, 2.792, 9.284], [1.629, 8.667, 6.172], [9.084, 5.071, 11.741], [2.926, 10.356, 12.597], [1.08, 9.677, 8.794], [4.156, 8.149, 12.906], [1.655, 8.47, 7.798], [7.398, 9.168, 8.261], [8.811, 7.535, 15.175], [9.24, 9.566, 10.572], [9.809, 3.073, 15.027], [3.836, 0.393, 6.029], [2.869, 3.189, 7.26], [10.515, 4.337, 11.347], [0.127, 3.354, 7.563], [10.649, 1.821, 14.454], [7.943, 5.652, 5.981], [7.91, 9.407, 5.161], [0.193, 0.539, 8.337], [6.96, 10.434, 7.34], [2.47, 9.287, 14.833], [5.672, 6.67, 7.624], [6.789, 10.482, 5.72], [5.194, 10.15, 5.479], [2.356, 10.29, 9.553], [1.439, 8.18, 12.516], [5.534, 3.272, 6.386], [10.364, 7.86, 12.775], [0.074, 8.82, 5.684], [6.182, 8.06, 8.32], [6.534, 6.389, 6.293], [7.602, 4.289, 5.108], [2.514, 9.981, 5.777], [3.943, 3.288, 6.03], [4.906, 10.056, 9.969], [9.007, 8.393, 5.886], [2.783, 8.889, 13.32], [3.984, 0.674, 7.635], [2.973, 6.073, 6.198], [8.116, 2.613, 7.011], [3.692, 1.853, 5.276], [0.966, 2.191, 10.291], [1.664, 4.476, 9.283], [9.042, 3.619, 7.859], [3.614, 4.779, 5.376], [7.008, 1.477, 5.075], [5.876, 6.518, 11.118], [8.846, 6.849, 5.334], [9.729, 0.602, 13.9], [9.66, 6.552, 12.142], [8.65, 8.45, 7.485], [5.913, 5.393, 8.592], [3.856, 0.493, 9.26], [9.485, 0.681, 10.637], [10.171, 1.62, 9.487], [4.216, 2.954, 11.131], [6.336, 5.288, 10.241], [0.042, 8.938, 9.792], [5.548, 3.893, 10.717], [7.038, 2.917, 5.845], [7.86, 9.379, 9.784], [1.665, 5.462, 6.95], [4.746, 2.108, 12.372], [0.472, 5.936, 22.567], [1.452, 7.287, 16.772], [2.686, 4.097, 18.405], [8.112, 7.677, 20.558], [5.392, 0.682, 20.754], [0.952, 1.283, 15.817], [8.157, 2.426, 22.513], [1.678, 9.469, 18.228], [0.467, 2.436, 22.572], [5.012, 9.497, 16.894], [2.72, 7.608, 18.35], [0.165, 5.932, 17.403], [7.824, 4.21, 15.182], [0.465, 9.439, 22.574], [6.864, 4.177, 22.14], [7.665, 3.964, 18.497], [6.801, 9.42, 17.854], [5.776, -0.122, 15.237], [6.544, 4.018, 16.807], [8.804, 5.973, 14.917], [8.112, 4.175, 20.555], [8.157, 9.422, 22.519], [5.392, 4.182, 20.75], [1.614, 7.687, 22.144], [0.142, 0.684, 20.756], [2.711, 0.669, 18.516], [2.862, 7.693, 20.558], [3.77, 0.602, 16.802], [6.768, 2.168, 18.571], [8.112, 0.674, 20.56], [5.392, 7.685, 20.752], [9.264, 2.429, 18.857], [7.65, 0.378, 14.605], [0.14, 7.687, 20.758], [4.276, 2.433, 21.039], [6.863, 7.678, 22.143], [7.199, 0.334, 12.715], [1.51, 5.921, 18.86], [1.612, 0.687, 22.148], [8.162, 5.921, 22.513], [9.528, 2.431, 21.042], [3.899, 2.463, 18.96], [5.716, 2.43, 22.567], [2.908, 9.438, 22.518], [6.768, 6.155, 18.169], [1.424, 2.194, 18.352], [5.222, 5.66, 16.851], [8.016, 7.733, 18.502], [10.367, 2.58, 17.096], [8.79, 0.885, 16.616], [4.344, 7.618, 16.777], [7.993, 0.602, 18.424], [2.863, 4.185, 20.554], [2.913, 5.937, 22.508], [2.91, 2.44, 22.516], [9.53, 5.931, 21.041], [6.088, 5.596, 14.978], [9.294, 6.109, 18.923], [4.043, 5.884, 18.815], [9.526, 9.434, 21.045], [6.861, 0.677, 22.145], [4.147, 9.414, 18.852], [5.719, 5.931, 22.564], [4.28, 5.934, 21.036], [9.012, 4.264, 17.02], [0.142, 4.182, 20.756], [1.088, 4.225, 16.983], [9.154, 9.43, 18.963], [1.617, 4.184, 22.142], [4.275, 9.434, 21.043], [5.714, 9.43, 22.571], [2.863, 0.691, 20.561], [6.065, 7.062, 13.388], [7.022, 2.51, 12.319], [5.154, 10.307, 12.19], [9.201, 7.712, 16.761], [5.156, 2.37, 17.03], [7.629, 8.487, 14.661], [4.2, 7.868, 10.511], [2.816, 3.782, 11.44], [3.825, 4.266, 16.778], [0.658, 9.359, 16.225], [7.198, 2.362, 14.546], [10.178, 8.046, 14.368], [1.322, 2.108, 13.394], [0.901, 0.45, 12.09], [3.094, 1.128, 14.634]]}, "run_times": ["melt and quench of 2 cells with the learned potential PET-MAD, 64 runs (159 atoms): 2,047 to 5,089 s each on 4 vCPUs (AMD EPYC, Intel Xeon).", "r²SCAN relaxation, 128 runs (159 atoms): 94 to 1,174 s each on 16 vCPUs (AMD EPYC, Intel Xeon).", "HSE06 single point, 4 runs (159 atoms): 416 to 817 s each on 16 vCPUs (AMD EPYC, Intel Xeon)."]}